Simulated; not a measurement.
{"formula": "Ca2Si", "space_group": "Pnma", "property": "point defect", "of": {"defect": "interstitial Ca"}, "method": {"name": "r²SCAN supercell at one k-point, searched from several starting structures in PBEsol, corrected for its size, and set against HSE06's band edges", "program": "VASP 6.6.1, with our DFT code for the band edges and the permittivity, and pydefect 0.10.1 for the correction", "known_error": "This sort of defect wasn't checked systematically, but donors' levels deeper than 0.1 eV were 0.4 eV from measured ones on average, and anion vacancies' 0.6 eV; formation energies were 0.5 eV off for Schottky and Frenkel pairs, nearly all in halides, and a like calculation of neutral oxygen vacancies was 0.8 eV off."}, "notes": ["Charges from +2 to 0 were calculated, in a supercell of 48 atoms whose images lie 11.8 Å apart. There, at one mean-value k-point, away from Γ, VASP relaxed eight defect structures with PBEsol, and then, with r²SCAN, the best at each charge that the defect held. A relaxation stops, often at its first step in the second functional, once it is predicted to gain under 4 meV more in the first or 8 meV in the second, and that gain is counted. One that runs out of steps may have up to 50 meV left. The size correction (after Kumagai and Oba) uses a static permittivity of 23 to 27 by axis, from our DFT code's perturbation theory with r²SCAN. That functional gives this crystal a direct gap of only 0.54 eV, so the permittivity is a rough one, from a coarse k-mesh that avoids the points of high symmetry.", "Only its likeliest places were calculated, so a lower one may have been missed. Only the nearest neighbours are listed, so longer bonds may be left out."], "caution": "Some of these results are doubtful; see the notes after them.", "structure": {"cell": {"a": 7.619, "b": 4.815, "c": 9.007}, "sites": [["Ca", "4c", 0.0194, 0.25, 0.1776], ["Ca", "4c", 0.1537, 0.25, 0.5751], ["Si", "4c", 0.2534, 0.25, 0.8958]], "relaxed_in": "r²SCAN", "starting_structure": "a calculated one from the Materials Project"}, "values": {"host_band_gap_eV": 0.71, "stable_charges": [2, 1, 0], "further_charges_may_be_stable": true, "transition_levels": [{"charges": "+2/+1", "above_valence_band_eV": 0.68, "below_conduction_band_eV": 0.03, "kind": "shallow donor"}, {"charges": "+1/0", "above_valence_band_eV": 0.7, "below_conduction_band_eV": 0.01, "kind": "shallow donor"}], "formation_energy_with_fermi_level_at_valence_band_top_eV": {"+2": 1.46, "+1": 2.14, "0": 2.85}, "formation_energy_with_fermi_level_in_mid_gap_eV": 2.17, "growth_for_these_energies": {"favours_the_defect": "most", "chemical_potentials_from_elements_at_0_K_eV": {"Ca": 0.0}, "in_equilibrium_with": ["elemental Ca"]}, "opposite_growth": {"chemical_potentials_from_elements_at_0_K_eV": {"Ca": -0.39}, "in_equilibrium_with": ["solid Ca₅Si₃ from the Materials Project"], "adds_to_formation_energy_eV": 0.39}}, "ground_state": {"method": "r²SCAN", "program": "our DFT code", "energy_above_hull_meV_per_atom": 0, "magnetic_order": "none"}, "notes_on_the_results": {"notes": ["Aligned by the mean electrostatic potential, HSE06's valence-band top lies 0.10 eV below r²SCAN's, and its conduction-band bottom 0.07 eV above r²SCAN's, whose gap is 0.54 eV with the supercell's settings. Unless it is said below, a deep level stays put while those edges move, so its depth changes by that edge's shift.", "The level (+2/+1) is shallow: no deeper state of its electron was found by a search that began in PBEsol, and a hydrogen-like model with a calculated band mass of 0.3 free-electron masses binds it by roughly 0.027 eV. The level (+1/0) is shallow: no deeper state of its electron was found by a search that began in PBEsol, and a hydrogen-like model with a calculated band mass of 0.3 free-electron masses binds it by under 0.01 eV.", "At a charge of +2, it has 4 Ca at 2.75 to 3.09 Å and 4 Si at 2.79 to 3.05 Å.", "No run was made at a negative charge, since the search stops where PBEsol shows no level of the defect's own for more electrons, so such a state isn't ruled out.", "The remaining notes are on the crystal's structure and ground state.", "At its size, the gap in r²SCAN is typically 20 to 40% too narrow, by our tests, and can be under half the real one."]}, "run_times": {"this_property": ["Our DFT code, r²SCAN single point (12 atoms, 45 k-points): 7 s on 4 vCPUs (AMD EPYC).", "Our DFT code, HSE06 single point with band energies (12 atoms, 54 k-points, bands at 2 k-points): 88 s on 16 vCPUs (AMD EPYC).", "Our DFT code, r²SCAN single point with band energies (12 atoms, 72 k-points, bands at 4 k-points): 14 s on 4 vCPUs (AMD EPYC).", "Our DFT code, r²SCAN DFPT permittivity and Born charges with their ground state (12 atoms, 45 k-points): 2.3 min on 16 vCPUs (AMD EPYC).", "Our DFT code, r²SCAN DFPT Γ-point phonons with their ground state (12 atoms, 45 k-points): 6.8 min on 16 vCPUs (AMD EPYC).", "pydefect, finite-size charge corrections, 6 runs: 2 s each on 4 vCPUs (AMD EPYC), summing to 12 s.", "Its runs, timed or not, include those on the perfect crystal, and any on an element, but not those behind its hull of competing phases."]}}